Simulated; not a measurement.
{"material": "amorphous Si₆₂Al₃₈ oxynitride with 43% N", "nominal_atomic_percent": {"Al": 15.26, "N": 25.73, "O": 34.11, "Si": 24.9}, "how_its_cells_were_made": "The learned potential PET-MAD-S 1.6 cooled 6 melts of about 97 atoms (starting temperature 4000 to 4300 K) at 87 to 94 K/ps, with its pressure corrected to DFT's, to 45% of their starting temperature, and then to 300 K in a few ps. VASP, in r²SCAN+rVV10 without spin, then relaxed each glass's atoms and volume at 0 K. Springs kept the hot anions from pairing. So fast a quench leaves more disorder than a real glass has, and the composition may really crystallise or unmix.", "cell": "Number 5 of 6. One cell's values scatter about the glass's.", "atoms_in_the_cell": {"Al": 14, "N": 24, "O": 33, "Si": 24}, "structure": {"method": "A learned potential's quench, last relaxed in r²SCAN+rVV10 by our DFT code.", "cubic_cell_side_angstrom": 10.432, "positions_angstrom": {"Al": [[3.09, 9.85, 0.0], [8.85, 1.74, 2.18], [2.2, 3.98, 4.99], [8.47, 9.41, 1.79], [1.39, 4.95, 7.85], [4.6, 5.5, 1.2], [6.49, 2.57, 8.72], [9.98, 8.42, 3.75], [1.15, 4.3, 0.43], [4.27, 3.72, 7.21], [8.59, 0.26, 8.12], [7.51, 3.92, 6.7], [9.88, 7.72, 8.33], [7.74, 4.41, 2.64]], "N": [[9.26, 1.49, 3.94], [5.49, 6.81, 2.07], [6.83, 0.21, 5.36], [9.16, 6.8, 9.72], [10.14, 8.72, 1.95], [1.82, 5.38, 9.57], [9.48, 6.7, 4.17], [4.84, 1.46, 2.47], [2.67, 7.88, 5.85], [8.44, 9.39, 3.91], [5.91, 2.84, 6.81], [6.67, 7.5, 4.78], [1.85, 0.04, 1.21], [4.45, 9.41, 1.09], [4.05, 6.28, 4.28], [2.03, 7.98, 3.06], [7.27, 8.43, 0.76], [0.18, 5.54, 1.57], [2.87, 4.95, 6.52], [0.62, 9.0, 7.67], [4.82, 3.82, 1.82], [9.36, 0.2, 6.43], [5.84, 9.31, 3.06], [9.3, 4.14, 3.56]], "O": [[7.93, 3.62, 8.45], [8.65, 2.94, 5.95], [0.77, 3.11, 5.18], [3.73, 3.36, 4.42], [0.8, 9.41, 4.87], [1.94, 2.75, 0.2], [2.84, 7.55, 8.43], [6.84, 5.3, 3.91], [6.56, 7.03, 8.94], [1.53, 5.37, 3.88], [2.1, 8.12, 0.29], [9.78, 4.07, 10.17], [2.93, 5.79, 1.68], [4.31, 6.43, 10.0], [3.21, 2.5, 7.77], [9.41, 1.56, 8.98], [4.51, 0.47, 6.72], [4.86, 6.65, 7.03], [3.4, 10.05, 3.92], [5.97, 2.23, 10.29], [2.29, 2.4, 2.65], [7.31, 2.8, 2.12], [0.19, 3.72, 7.81], [3.11, 0.04, 8.86], [8.45, 8.92, 8.63], [0.63, 6.57, 7.38], [8.12, 0.53, 1.27], [7.88, 5.33, 1.18], [10.38, 2.16, 1.55], [7.87, 5.58, 6.32], [5.24, 4.59, 8.51], [6.9, 0.89, 8.0], [1.89, 0.59, 6.53]], "Si": [[4.5, 10.24, 2.64], [9.51, 3.15, 8.8], [3.15, 0.92, 7.53], [1.74, 7.84, 7.28], [5.77, 8.41, 1.57], [6.0, 1.09, 6.56], [7.94, 6.31, 4.89], [9.68, 2.93, 4.7], [5.26, 6.2, 8.56], [2.63, 6.77, 9.87], [9.3, 5.56, 0.45], [10.31, 5.45, 3.24], [1.47, 1.72, 1.37], [7.76, 7.8, 9.75], [0.52, 10.16, 6.45], [6.82, 9.17, 4.4], [1.3, 8.89, 1.63], [3.65, 6.43, 5.96], [3.85, 2.81, 2.89], [5.66, 6.56, 3.72], [5.82, 2.47, 1.44], [2.68, 6.4, 3.14], [8.54, 0.39, 4.94], [2.38, 8.9, 4.46]]}}, "density": {"method": "The volume that VASP's r²SCAN+rVV10 gave after the learned potential's quench.", "known_error": "It was 4% from the measured density (root mean square) in 45 oxide glasses and dense films.", "g_per_cm3": 2.8}, "thermal_conductivity": {"method": "Calculated by the harmonic theory of Allen and Feldman, in r²SCAN+rVV10 without spin, by our plane-wave PAW DFT code. That relaxed the cell's atoms again at its volume, to 0.003 eV/Å, and found its force constants by perturbation theory, at 500 eV and Γ. They were interpolated to 4×4×4 wavevectors, with the long-ranged forces of the Born charges. A mode's diffusivity sums its couplings to the others by the heat flux, and we gave that sum's delta function a Gaussian's standard deviation of 1.7 meV, which is four spacings of the lower half of the modes. The modes have Bose–Einstein statistics, and the structure is frozen at every temperature. Anharmonicity, the long free paths of sound waves, any electrons' heat and a film's interfaces are left out.", "known_error": "It usually reads low, and it failed its check on films. For about 55 bulk oxide glasses at room temperature, it gave a median 0.8 of the measured value, and 0.65 to 1.1 for eight in ten. About a quarter of those were measured as diffusivities, which we multiplied by our own heat capacities. For 19 oxide and nitride films the median was 0.8 too, but that range was 0.5 to 1.6, and it predicted the changes between one laboratory's films no better than assuming none. In–Zn and In–Ga–Zn oxides read 0.45 to 0.75, and no oxide of Hf or Zr could be checked. Other temperatures are nearly unchecked, and the cold values can be much lower still, as Si₃N₄'s was at 100 K.", "at_300_k_w_per_m_k": 1.19, "along_x_y_and_z_at_300_k_w_per_m_k": [1.34, 1.16, 1.08], "by_temperature_w_per_m_k": {"100 K": 0.479, "150 K": 0.741, "200 K": 0.938, "250 K": 1.08, "300 K": 1.19, "400 K": 1.34, "500 K": 1.43, "600 K": 1.49}}, "dielectric_response": {"method": "Perturbation theory in r²SCAN+rVV10 by our DFT code, on a shifted 2×2×2 mesh, with the ions' part from the harmonic modes at Γ. One soft mode can dominate that part in a cell.", "known_error": "These weren't themselves checked against measurements. In 356 oxide cells both constants were a median 2% above those of a method in VASP, whose static constant erred by about 25% against measured oxides. That one was 1.6 to 1.8 times too high for five of nine films with much La or Zr, and only 0.4 to 0.6 of the four highest measured constants, those of Nb₂O₅, SrTa₂O₆, LaLuO₃ and a bismuth borate.", "electronic_dielectric_constant": 3.08, "static_dielectric_constant": 7.39, "mean_born_charges_e": {"Al": 2.72, "N": -2.2, "O": -1.88, "Si": 3.19}}, "run_times": ["r²SCAN+rVV10 relaxation, perturbation theory with a field and Allen–Feldman sums in our DFT code (95 atoms): 332 s on 16 vCPUs (AMD EPYC)."]}